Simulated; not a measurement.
{"film": "Mo", "face": "Mo(110)", "precursor": "MoOF4", "co_reactants": ["B2H6"], "about": "A calculated cycle of thermal atomic layer deposition (ALD), in growth on one face of the film itself, so it says nothing of nucleation on another material. Its values are calculated, and use a measurement only where they say so. The precursor and the process may never have been tried, and volatility wasn't calculated. * marks an adsorbed species, (g) a gas and (s) a solid. Formulas show which atoms are joined, and no multiple bonds.", "caveat": "In rev-vdW-DF2's tests of this slab with Cl, CO and an adatom, a finer k-mesh than the energies' moved an energy of adsorption by up to 0.03 eV (1.5%), a wider cell (where the site was the same) by 0.02 eV (0.8%), and more held layers by 0.02 eV (0.9%), where the percentages are of those energies' mean size.", "series": ["Thermal ALD on Mo(110) with B2H6, in which the metal's precursor changes", "Thermal ALD on Mo(110) from MoOF4, in which the co-reactant changes", "Thermal ALD from MoOF4 and B2H6, in which the film or its face changes"], "conditions": "MoOF4 at 10 Pa for 2 s, then B2H6 at 100 Pa for 10 s, each followed by 5 s in vacuum. Single BH3 units are in equilibrium with larger molecules, which are taken to land as such units with no barrier.", "method": {"slab": "The slab was cut from the crystal at rev-vdW-DF2's lattice (a = 3.149 Å), and is 6.7 Å thick, with its lowest 50% of atoms held.", "dft": "Plane-wave PAW DFT in our DFT code. Each adsorbed fragment and each step was calculated alone on a slab about 11 to 14 Å wide. Learned potentials proposed poses and paths, and rev-vdW-DF2 gave the structures and the adsorbates' harmonic vibrations. r²SCAN+rVV10, optB88-vdW and RPBE are single points on those. optB88-vdW is close kin to rev-vdW-DF2, so their agreement shows little. RPBE has no dispersion, and can leave a molecule unbound on those structures, which acts as a false barrier to its landing, so its kinetics means little for bulky precursors.", "network": "The steps were listed by rule: the loss of each ligand, the scissions of small fragments, chosen transfers of H and of ligands, and the ways to volatile products. A step outside that list may be faster. A metal complex or silane that any of our cycles doses is taken only in the pose in which it lands, even where a step makes it on the face. Some have a form that is lower by 0.2 to about 2 eV, so such a step can be far too slow.", "rates": "Harmonic transition-state theory, on the adsorbates' own modes less a saddle's lowest, with those under 50 cm⁻¹ raised to that, and ideal gases with their full entropy. There's no tunnelling, and equivalent paths count once. Diffusion and a molecule's landing in its adsorbed state are assumed to have no barrier. An atom joins or leaves a solid, with no barrier, as a bare adatom. On a flat face a lone one usually lies well above the solid, so the last ligand may leave more easily at a real step or island. A metal atom can also do so with one of the face's O, as at a kink, and in a further run with one halogen. Either can give etching, which may or may not be real. Where DFT's layers of a compound film's own elements, or of Al or Zn, gather into islands, atoms also pass straight between those and the solids, which can speed etching as well as growth, though a step's values are a lone adatom's. Other atoms first have to leave theirs.", "simulation": "Our own mean-field rate equations, with 15 sites a nm² and nothing fitted to measurements, ran from the clean face for up to 100 cycles. Residues can go on building up for thousands, so even a growth that isn't marked as still changing may later fall, or stop. By-products never return, one with a metal, Si or B but no C or H leaves no faster than its vapour pressure in that functional allows (where it isn't also a reactant, and the calculated solids and 100 Pa of O2 can make it up; RPBE's is often many powers of ten above the others', and can give false etching), and the face keeps its structure. In a cycle, residues stay on top and block the face, and a solid that their chemical potentials favour is only noted. The precursor was also run by itself, on the steps that all its cycles on this face share, and once more with its metal's carbides, nitrides, oxides and phosphides free to grow and one atomic layer of the film within reach. Any carbon of its own can also become graphite, with no barrier, in a third such run, and in no other. In those three its own O, and its N except on a nitride, are crowded as its other fragments are. No other solid has a surface of its own, so the model can miss the growth of an oxide that ends a real window. The cycles ended sooner only where they repeated exactly, or were very slow to integrate. Any others are marked as still changing if their deposit varied by over 5% plus 0.005 atoms a nm² in the last 30, unless they swing. A swing's mean can depend on the time steps. Si or B that nothing takes up stays adsorbed, so its dose limits itself by assumption. Bare foreign adatoms that are under 1e-20 a site name no solid, unless the face also holds islands of them, or bare carbon chains.", "crowding": "A fragment's binding weakens as in DFT's layers of it, or of one with the same two or more atoms other than H, and steeply beyond the densest, which a small cell can make too sharp for a large ligand. Any other, and NH3, is raised by the layer's spreading pressure times its van der Waals footprint, and if it's volatile by at most its binding. Any attraction in DFT's layers is left out, unless single atoms gather into islands. A gas with a calculated vapour pressure counts as volatile above 1e-4 Pa, a sharp switch that can itself start or stop the growth. Only this cycle's own layers lend their curves, so another cycle on this face may crowd the same fragment differently. A molecule that may lie on top of the layer takes almost no room, so one that evaporates slowly can pile up past a layer. A metal complex's saddle is raised as its reactants are, and any other by the mean of its two sides. There are no hydrogen bonds between unlike species, so NH3 and H2O are hindered too much. In 5678 of our rev-vdW-DF2 calculations of a fragment or a saddle in a layer of another, made after this rule was chosen, the mean rise was 0.52 eV, and 0.80 eV by this rule, whose mean error was 0.50 eV (77% of the rises' mean size). 40% of those layers were of O, CO, Cl or F, and 75% on pure metals. A full layer can jam, since a step's products need their whole size in it, which can give a false lack of growth. Growth can be very sensitive to those sizes: making one residue 7% smaller cut one cycle's a hundredfold, and giving fragments that differ only in H their own sizes, in place of one, moved some onsets by over 200 K, in several functionals alike. The model also assumes that H crowds only H, that bare metal atoms crowd only each other, that a co-reactant's own O, N, halogen, Si, B, Al or Zn species crowd only each other (but for O beside a halide or oxide precursor), and that all the rest crowd each other. In DFT's layers those groups do crowd each other. The assumption stands in for a real layer's defects and for reactions on top of it, so the groups' amounts can add up to more than a real face holds. One further run has a single group. B with one or two H or halogens and no layer of its own is assumed to be crowded as B is, since by its footprint a full layer of B could never leave."}, "checks_against_measurements": ["This model missed our pass mark against published processes (70% of each outcome right, and temperatures within 50 K, better than guessing their median and 75% in order). So did an earlier version, whose cases guided its changes. It ran at its own doses, on flat faces, and is fitted to no case, but wasn't built blind to any. Growth counted, self-limited or not, at any temperature that the paper tried, unless one foreign solid stayed favoured. The figures are rev-vdW-DF2's. Its new cases are too few for a pass. Of 6 processes that grew the metal, it grew it in 3, but all of those are just old cases with one more dose. In 6 that grew an oxide or a nitride, it grew no metal, but nothing else either. For 7 precursors, its temperatures of decomposition were a mean 219 K from the published ones (42% of the absolute temperature; +162 K with its sign), or 120 K (23%; +40 K) if their carbon can become graphite, against 85 K for guessing their median. Many of the published ones are only upper bounds, and one is disputed. On the old cases, which are no test of the changes, it grew the metal in 19 of the 24 that did (RPBE in 4, and rev-vdW-DF2 in 2 if every adsorbate crowds every other), and wrongly in 3 of the 11 that didn't. It was off by 78 K (16%; +58 K) in 18 lowest reported temperatures of growth, against 47 K for guessing, and by 267 K (50%; +255 K) in 8 of decomposition, or 126 K (24%; +37 K) with graphite, against 86 K. Temperatures outside 50 to 650 °C count as those ends, and without graphite 9 of the 15 precursors didn't decompose below 650 °C. Most of the processes that grew the metal burn the ligands of Ru, Rh or Ir, and none confirms the model's growth from a chloride, or of a silicide or an aluminide.", "Against the tabulated enthalpies of 26 whole reactions of 12 precursors (halides, carbonyls and RuO₄), for each molecule of precursor, the mean absolute error was 1.57 eV (47% of the mean size) in rev-vdW-DF2, 1.59 (47%) in r²SCAN+rVV10, 1.94 (57%) in optB88-vdW and 1.76 (52%) in RPBE. Every one was too far uphill in every method, so the methods' spread doesn't show this error. VASP repeated three of them in all but RPBE, and was a further 0.05 to 0.36 eV uphill (2% to 13% of the error). In rev-vdW-DF2, 93 differences between them of over 0.3 eV (5.1 on average) were 15% off, and 95% had the right sign. So rev-vdW-DF2 missed our pass mark (0.5 eV and 15%). For 3 that burn two precursors' ligands, the mean absolute error was 5.53 eV (8.9% of the mean size) in rev-vdW-DF2, 4.46 (7.1%) in r²SCAN+rVV10, 5.67 (9.1%) in optB88-vdW and 4.88 (7.8%) in RPBE. So rev-vdW-DF2 missed our pass mark (the same).", "Against 15 barriers of small molecules on Ru, Rh, Ir and NiAl, derived from measurements (three are those of functionals that match molecular beams, one of them RPBE), the mean absolute error was 0.41 eV (46% of the mean size) in rev-vdW-DF2, 0.50 (55%) in r²SCAN+rVV10, 0.35 (39%) in optB88-vdW and 0.16 (18%) in RPBE. On average rev-vdW-DF2 put the 7 from the gas 0.56 eV (77%) too low, the 5 splittings on the surface 0.29 eV (31%) too low and the 3 recombinations 0.28 eV (22%) too high. In rev-vdW-DF2, 29 differences between them of over 0.2 eV (0.87 on average) were 58% off, and 86% had the right sign. So rev-vdW-DF2 missed our pass mark (0.2 eV and 25%, with differences under 50% off and 85% right in sign). RPBE met it. Trends between faces are barely tested. No measured case had a halogen, a precursor or a large ligand, or was on Mo or a silicide.", "Against 9 binding energies of H, O and small molecules on Ru, Rh and Ir, derived from measurements, the mean absolute error was 0.33 eV (29% of the mean size) in rev-vdW-DF2, 0.49 (43%) in r²SCAN+rVV10, 0.33 (29%) in optB88-vdW and 0.29 (25%) in RPBE. In rev-vdW-DF2, all of them were too strong. RPBE's error is mostly that of NH₃ and two alkanes, which it binds too weakly or not at all. In rev-vdW-DF2, 7 differences between them of over 0.2 eV (0.61 on average) were 25% off, and 100% had the right sign. So rev-vdW-DF2 missed our pass mark (0.2 eV and 25%, with differences under 50% off and 85% right in sign). Trends between faces are barely tested. No measured case had a halogen, a precursor or a large ligand, or was on Mo or a compound."], "this_network": {"fragments": 41, "steps": {"with a saddle": 59, "with an estimated top": 1, "dropped, since a fragment of theirs falls apart by itself": 1}, "layers": 6}, "how_steps_are_given": "Each functional's list is the reaction energy and the barrier (electronic, in eV), and log10 of the rate constant per second at 200, 300 and 400 °C. All are for the bare face, and count from reactants that lie apart, so crowding changes them. A rate is the constant times each reactant's coverage, and a landing's is for one site at its dose's pressure. The bonds and the prefactor are rev-vdW-DF2's, and the prefactor goes with the electronic barrier at 300 °C. The lists of fastest steps rank only scissions, chosen transfers and desorption, and not additions or most other reverse steps, which may be faster.", "cycle": {"simulation": "rev-vdW-DF2's at 375 °C", "outcome": "self-limited growth, with solid B2O3 favoured", "its last cycle's balance for each Mo atom, to two figures, without traces but with side reactions, which an endless supply of gas can make huge": "12 MoOF4(g) + 1.9 B2H6(g) + 0.22 BH3(g) → Mo(s) + 4 MoF5(g) + 0.3 MoF4(g) + 1.7 MoOF3(g) + 5.3 MoO2F2(g) + 4.1 BF3(g) + 6.2 H2(g)", "doubt": "For its gases to leave at 375 °C, the model's crowding has to weaken their binding: MoO2F2's by at least 1.6 eV, MoF5's by at least 1.4 eV, MoOF3's by at least 1.6 eV and MoF4's by at least 1.7 eV. On a real face they may stay, or react in another way.", "route": "One closed route along that cycle's net flows, for one unit of Mo. Others run beside it, so its net reaction needn't be the balance.", "net": {"reaction": "2 MoOF4(g) + B2H6(g) → Mo(s) + MoO2F2(g) + 2 BF3(g) + 3 H2(g)", "electronic energy, and free energy at 200, 300 and 400 °C with each gas at 1 bar, in eV": {"rev-vdW-DF2": [-4.18, -6.21, -6.57, -6.93], "r²SCAN+rVV10": [-4.17, -6.21, -6.57, -6.93], "optB88-vdW": [-4.01, -6.05, -6.41, -6.77], "RPBE": [-3.85, -5.88, -6.24, -6.6]}, "agreement": "The functionals agree on the sign at 300 °C, where they differ by up to 0.33 eV, or 5% of its mean size.", "by_other_methods": {"about": "Enthalpy at 298 K, partly from measurement. The gases and the solid's free atoms are in each method, in Gaussians, with rev-vdW-DF2's vibrations. The atoms condense by their elements' measured enthalpies of sublimation (CRC Handbook, 2000), and a compound forms from its elements in rev-vdW-DF2. It has no spin–orbit coupling, whose lowering of a heavy atom would put deposition further downhill. No rate or simulation uses it. Against the tabulated enthalpies of 12 reductions of gaseous halides and oxides by H₂, the mean absolute error was 0.46 eV (20% of the mean size) in ωB97M-V, 0.55 (23%) in ωB97M(2) and 0.35 (15%) in CCSD(T). So ωB97M-V missed our pass mark (0.5 eV and 15%). On the 26 reactions by which the slabs' methods were checked, the mean absolute error was 0.72 eV (21% of the mean size) in ωB97M-V, 0.85 (25%) in ωB97M(2) and 0.32 (9.4%) in CCSD(T). On the 3 that burn ligands, the mean absolute error was 1.68 eV (2.7% of the mean size) in ωB97M-V, 1.68 (2.7%) in ωB97M(2) and 0.32 (2.1%) in CCSD(T) (on the 1 that gave a value). No scored case had Rh or Ir.", "enthalpy_at_25_°C_eV": {"CCSD(T)": -6.92, "ωB97M-V": -6.5, "ωB97M(2)": -6.01}}}, "doses": [{"dose": "MoOF4", "sum": "2 MoOF4(g) + 2 B* → Mo(s) + MoO2F2(g) + 2 BF3(g)", "steps": [{"step": "MoOF4(g) → MoOF4*", "times": "2", "rev-vdW-DF2": [-3.61, 0.0, 3.8, 3.7, 3.7], "r²SCAN+rVV10": [-4.19, 0.0, 3.8, 3.7, 3.7], "optB88-vdW": [-3.7, 0.0, 3.8, 3.7, 3.7], "RPBE": [-2.01, 0.0, 3.8, 3.7, 3.7]}, {"step": "MoOF4* → MoOF3* + F*, with no saddle by assumption", "times": "2", "note": "Many starts of MoOF4* fell apart as they relaxed on the learned potential PET-MAD, so the simulation lets it split and rejoin with no saddle, beside any path that has one. DFT didn't test that.", "reaction_energy_eV": {"rev-vdW-DF2": -0.59, "r²SCAN+rVV10": -0.57, "optB88-vdW": -0.61, "RPBE": -0.79}}, {"step": "MoOF3* → MoOF2* + F*", "times": "2", "rev-vdW-DF2": [-0.16, 0.44, 8.0, 8.8, 9.4], "r²SCAN+rVV10": [-0.23, 0.38, 8.7, 9.4, 9.9], "optB88-vdW": [-0.16, 0.41, 8.3, 9.1, 9.6], "RPBE": [0.0, 0.64, 5.9, 7.0, 7.9], "bonds_at_the_saddle": "Mo–F 2.38 Å", "log10_prefactor": 12.7}, {"step": "B* + F* → BF*", "times": "2", "rev-vdW-DF2": [-0.37, 1.07, 1.6, 3.5, 4.9], "r²SCAN+rVV10": [-0.2, 1.28, -0.7, 1.7, 3.4], "optB88-vdW": [-0.35, 1.09, 1.3, 3.4, 4.8], "RPBE": [-0.55, 0.99, 2.5, 4.3, 5.6], "bonds_at_the_saddle": "B–F 2.02 Å", "log10_prefactor": 13.0}, {"step": "BF* + F* → BF2*", "times": "2", "rev-vdW-DF2": [0.52, 0.8, 4.3, 5.8, 6.8], "r²SCAN+rVV10": [0.61, 0.89, 3.3, 4.9, 6.1], "optB88-vdW": [0.51, 0.8, 4.3, 5.7, 6.8], "RPBE": [0.43, 0.83, 4.0, 5.5, 6.6], "bonds_at_the_saddle": "F–B 1.86 Å", "log10_prefactor": 12.8}, {"step": "BF2* + F* → BF3*", "times": "2", "rev-vdW-DF2": [-0.1, 0.27, 9.0, 9.5, 9.8], "r²SCAN+rVV10": [-0.11, 0.28, 8.9, 9.4, 9.8], "optB88-vdW": [-0.06, 0.29, 8.8, 9.3, 9.7], "RPBE": [-0.06, 0.34, 8.3, 8.9, 9.4], "bonds_at_the_saddle": "B–F 1.83 Å", "log10_prefactor": 11.9}, {"step": "BF3* → BF3(g)", "times": "2", "rev-vdW-DF2": [0.65, 0.65, 9.7, 10.8, 11.5], "r²SCAN+rVV10": [0.89, 0.89, 7.1, 8.7, 9.7], "optB88-vdW": [0.66, 0.66, 9.5, 10.7, 11.4], "RPBE": [-0.05, 0.0, 13.0, 13.1, 13.1], "log10_prefactor": 16.5}, {"step": "MoO2F2* → MoO2F* + F*", "rev-vdW-DF2": [-0.27, 0.45, 8.3, 9.2, 9.7], "r²SCAN+rVV10": [-0.36, 0.43, 8.5, 9.3, 9.9], "optB88-vdW": [-0.27, 0.42, 8.7, 9.4, 10.0], "RPBE": [-0.16, 0.48, 8.0, 8.9, 9.5], "bonds_at_the_saddle": "Mo–F 2.96 Å", "log10_prefactor": 13.1}, {"step": "MoO2F* → MoOF* + O*", "rev-vdW-DF2": [-0.43, 0.25, 10.0, 10.4, 10.8], "r²SCAN+rVV10": [-0.43, 0.22, 10.3, 10.7, 11.0], "optB88-vdW": [-0.46, 0.22, 10.3, 10.7, 11.0], "RPBE": [-0.49, 0.2, 10.5, 10.9, 11.1], "bonds_at_the_saddle": "Mo–O 2.97 Å", "log10_prefactor": 12.6}, {"step": "MoOF* → MoF* + O*", "rev-vdW-DF2": [-0.1, 0.67, 5.5, 6.8, 7.6], "r²SCAN+rVV10": [-0.15, 0.67, 5.6, 6.8, 7.7], "optB88-vdW": [-0.11, 0.65, 5.8, 7.0, 7.9], "RPBE": [-0.21, 0.56, 6.7, 7.7, 8.5], "bonds_at_the_saddle": "Mo–O 3.62 Å", "log10_prefactor": 12.7}, {"step": "MoOF2* + O* → MoO2F2*, with no saddle by assumption", "times": "2", "note": "Many starts of MoO2F2* fell apart as they relaxed on the learned potential PET-MAD, so the simulation lets it split and rejoin with no saddle, beside any path that has one. DFT didn't test that.", "reaction_energy_eV": {"rev-vdW-DF2": 0.38, "r²SCAN+rVV10": 0.44, "optB88-vdW": 0.4, "RPBE": 0.38}}, {"step": "MoO2F2* → MoO2F2(g)", "rev-vdW-DF2": [4.05, 4.05, -24.8, -17.4, -12.2], "r²SCAN+rVV10": [4.54, 4.54, -30.0, -21.7, -15.9], "optB88-vdW": [4.08, 4.08, -25.1, -17.6, -12.4], "RPBE": [2.51, 2.51, -8.3, -3.8, -0.7], "log10_prefactor": 18.3}, {"step": "MoF* → Mo* + F*", "rev-vdW-DF2": [0.16, 0.58, 6.5, 7.6, 8.3], "r²SCAN+rVV10": [0.12, 0.62, 6.1, 7.2, 8.0], "optB88-vdW": [0.13, 0.55, 6.8, 7.8, 8.5], "RPBE": [0.41, 0.72, 5.0, 6.3, 7.3], "bonds_at_the_saddle": "Mo–F 2.80 Å", "log10_prefactor": 12.7}, {"step": "Mo* → Mo(s)", "reaction_energy_eV": {"rev-vdW-DF2": -1.12, "r²SCAN+rVV10": -1.18, "optB88-vdW": -1.03, "RPBE": -0.99}}]}, {"dose": "B2H6", "sum": "B2H6(g) → 3 H2(g) + 2 B*", "steps": [{"step": "B2H6(g) → 2 BH3*", "rev-vdW-DF2": [-3.9, 0.0, 5.2, 5.1, 5.1], "r²SCAN+rVV10": [-4.21, 0.0, 5.2, 5.1, 5.1], "optB88-vdW": [-3.69, 0.0, 5.2, 5.1, 5.1], "RPBE": [-2.94, 0.0, 5.2, 5.1, 5.1]}, {"step": "BH3* → BH2* + H*", "times": "2", "rev-vdW-DF2": [-0.2, 0.4, 10.1, 10.7, 11.2], "r²SCAN+rVV10": [-0.29, 0.36, 10.5, 11.1, 11.5], "optB88-vdW": [-0.17, 0.42, 9.8, 10.5, 11.0], "RPBE": [-0.19, 0.35, 10.6, 11.1, 11.5], "bonds_at_the_saddle": "B–H 1.78 Å", "log10_prefactor": 14.2}, {"step": "BH2* → BH* + H*", "times": "2", "rev-vdW-DF2": [0.1, 0.41, 9.3, 10.0, 10.5], "r²SCAN+rVV10": [0.04, 0.4, 9.4, 10.1, 10.5], "optB88-vdW": [0.12, 0.42, 9.2, 9.9, 10.4], "RPBE": [0.12, 0.38, 9.6, 10.3, 10.7], "bonds_at_the_saddle": "B–H 1.79 Å", "log10_prefactor": 13.6}, {"step": "BH* → B* + H*", "times": "2", "rev-vdW-DF2": [-0.02, 0.42, 8.9, 9.6, 10.1], "r²SCAN+rVV10": [-0.08, 0.39, 9.2, 9.9, 10.3], "optB88-vdW": [0.0, 0.47, 8.4, 9.2, 9.7], "RPBE": [0.01, 0.44, 8.7, 9.4, 9.9], "bonds_at_the_saddle": "B–H 1.79 Å", "log10_prefactor": 13.3}, {"step": "2 H* → H2*, with no saddle by assumption", "times": "3", "note": "Many starts of H2* fell apart as they relaxed on the learned potential PET-MAD, so the simulation lets it split and rejoin with no saddle, beside any path that has one. DFT didn't test that.", "reaction_energy_eV": {"rev-vdW-DF2": 1.01, "r²SCAN+rVV10": 1.13, "optB88-vdW": 0.99, "RPBE": 0.95}}, {"step": "H2* → H2(g)", "times": "3", "rev-vdW-DF2": [0.4, 0.4, 10.5, 11.1, 11.6], "r²SCAN+rVV10": [0.49, 0.49, 9.5, 10.3, 10.9], "optB88-vdW": [0.35, 0.35, 11.0, 11.6, 11.9], "RPBE": [0.21, 0.21, 12.6, 12.8, 13.0], "log10_prefactor": 14.7}]}]}, "competing_reactions": {"fastest_steps_of_each_reactant_and_ligand": {"MoOF4*": [{"step": "MoOF4* → MoOF3* + F*, with no saddle by assumption", "values": "as above"}, {"step": "MoOF4* → MoF4* + O*", "rev-vdW-DF2": [-0.93, 0.13, 11.3, 11.6, 11.8], "r²SCAN+rVV10": [-0.98, 0.12, 11.4, 11.6, 11.8], "optB88-vdW": [-0.93, 0.12, 11.5, 11.7, 11.8], "RPBE": [-0.93, 0.1, 11.7, 11.9, 12.0], "bonds_at_the_saddle": "Mo–O 2.60 Å", "log10_prefactor": 12.7}, {"step": "MoOF4* → MoOF3* + F*", "rev-vdW-DF2": [-0.59, 0.18, 10.6, 10.9, 11.2], "r²SCAN+rVV10": [-0.57, 0.09, 11.5, 11.7, 11.8], "optB88-vdW": [-0.61, 0.17, 10.7, 11.0, 11.2], "RPBE": [-0.79, 0.37, 8.5, 9.2, 9.7], "bonds_at_the_saddle": "Mo–F 2.42 Å", "log10_prefactor": 12.5}, {"step": "MoOF4* → MoOF4(g)", "rev-vdW-DF2": [3.61, 3.61, -20.1, -13.5, -8.9], "r²SCAN+rVV10": [4.19, 4.19, -26.3, -18.6, -13.3], "optB88-vdW": [3.7, 3.7, -21.1, -14.4, -9.7], "RPBE": [2.01, 2.01, -3.1, 0.5, 3.0], "log10_prefactor": 18.2}], "BH3*": [{"step": "BH3* → BH2* + H*", "values": "as above"}, {"step": "BH3* + F* → BH2* + HF*", "rev-vdW-DF2": [1.48, 1.75, -3.2, -0.1, 2.1], "r²SCAN+rVV10": [1.59, 1.88, -4.5, -1.2, 1.1], "optB88-vdW": [1.56, 1.84, -4.1, -0.9, 1.4], "RPBE": [1.27, 1.61, -1.7, 1.2, 3.1], "bonds_at_the_saddle": "B–H 1.82 Å, H–F 1.23 Å", "log10_prefactor": 15.3}, {"step": "BH3* → BH3(g)", "rev-vdW-DF2": [2.97, 2.97, -14.5, -9.0, -5.2], "r²SCAN+rVV10": [3.18, 3.18, -16.7, -10.9, -6.8], "optB88-vdW": [2.81, 2.81, -12.8, -7.6, -4.0], "RPBE": [2.44, 2.44, -8.8, -4.4, -1.3], "log10_prefactor": 17.1}]}, "the_precursor_alone": {"about": "One dose and purge of the precursor on the clean face at 400 °C, in rev-vdW-DF2's simulation.", "gases_given_off_less_taken_up_per_nm2": {"MoOF4(g)": -6.8, "MoF5(g)": 2.8, "MoO2F2(g)": 0.8, "MoOF3(g)": 0.39, "MoF4(g)": 0.15}, "left_on_each_nm2": {"F*": 9.5, "O*": 4.8}, "doubt": "For its gases to leave at 400 °C, the model's crowding has to weaken their binding: MoF5's by at least 1.3 eV, MoO2F2's by at least 1.5 eV and MoOF3's by at least 1.5 eV. On a real face they may stay, or react in another way.", "one_of_its_routes": "MoOF4(g) → 1/5 Mo(s) + 4/5 MoF5(g) + O*", "steps": [{"step": "MoOF4(g) → MoOF4*", "values": "as above"}, {"step": "MoOF4* → MoF4* + O*", "times": "4/5", "values": "as above"}, {"step": "MoOF4* → MoOF3* + F*, with no saddle by assumption", "times": "1/5", "values": "as above"}, {"step": "MoOF3* → MoF3* + O*", "times": "1/5", "rev-vdW-DF2": [-0.43, 0.38, 8.9, 9.6, 10.1], "r²SCAN+rVV10": [-0.48, 0.34, 9.3, 9.9, 10.3], "optB88-vdW": [-0.42, 0.37, 9.0, 9.6, 10.1], "RPBE": [-0.37, 0.45, 8.1, 8.9, 9.5], "bonds_at_the_saddle": "Mo–O 2.86 Å", "log10_prefactor": 12.9}, {"step": "MoF3* → MoF2* + F*", "times": "1/5", "rev-vdW-DF2": [-0.44, 0.35, 9.0, 9.7, 10.1], "r²SCAN+rVV10": [-0.51, 0.34, 9.2, 9.8, 10.2], "optB88-vdW": [-0.47, 0.33, 9.2, 9.8, 10.3], "RPBE": [-0.25, 0.53, 7.1, 8.1, 8.8], "bonds_at_the_saddle": "Mo–F 2.26 Å", "log10_prefactor": 12.8}, {"step": "MoF2* → MoF* + F*", "times": "1/5", "rev-vdW-DF2": [0.3, 0.93, 4.0, 5.7, 6.9], "r²SCAN+rVV10": [0.25, 0.94, 3.9, 5.6, 6.8], "optB88-vdW": [0.3, 0.93, 4.0, 5.7, 7.0], "RPBE": [0.15, 0.79, 5.5, 6.9, 8.0], "bonds_at_the_saddle": "Mo–F 2.29 Å", "log10_prefactor": 13.9}, {"step": "MoF* → Mo* + F*", "times": "1/5", "values": "as above"}, {"step": "MoF4* + F* → MoF5*, with no saddle by assumption", "times": "4/5", "note": "Many starts of MoF5* fell apart as they relaxed on the learned potential PET-MAD, so the simulation lets it split and rejoin with no saddle, beside any path that has one. DFT didn't test that.", "reaction_energy_eV": {"rev-vdW-DF2": 0.63, "r²SCAN+rVV10": 0.6, "optB88-vdW": 0.64, "RPBE": 0.44}}, {"step": "MoF5* → MoF5(g)", "times": "4/5", "rev-vdW-DF2": [4.0, 4.0, -23.3, -16.0, -11.0], "r²SCAN+rVV10": [4.52, 4.52, -28.8, -20.6, -14.8], "optB88-vdW": [4.08, 4.08, -24.1, -16.7, -11.6], "RPBE": [2.62, 2.62, -8.6, -3.9, -0.6], "log10_prefactor": 19.2}, {"step": "Mo* → Mo(s)", "times": "1/5", "values": "as above"}]}, "by_thermodynamics": {"about": "Each reactant's most favourable overall reaction by itself or with the film, whatever its rate, among the calculated solids and this network's gases, by rev-vdW-DF2's free energy at 300 °C.", "MoOF4": "none", "B2H6": {"reaction": "2 Mo(s) + B2H6(g) → 2 MoB(s) + 3 H2(g)", "electronic energy, and free energy at 200, 300 and 400 °C with each gas at 1 bar, in eV": {"rev-vdW-DF2": [-2.15, -3.48, -3.68, -3.89], "r²SCAN+rVV10": [-2.09, -3.41, -3.61, -3.82], "optB88-vdW": [-1.77, -3.1, -3.3, -3.51], "RPBE": [-1.76, -3.09, -3.29, -3.5]}, "agreement": "The functionals agree on the sign at 300 °C, where they differ by up to 0.39 eV, or 11% of its mean size."}}, "decomposition_in_the_gas": {"method": "Single points in Gaussian bases in our DFT code, on PBE0-D3(BJ) structures, for the single steps that a search with the learned potential OrbMol-v2 found likeliest. Saddles have transition-state theory's rates, and bonds that break without one a ceiling, from rejoining at every collision. The rates are for 10 Pa of the vapour in 100 Pa of N2, and are forward ones alone, so less is lost where the products rejoin. Surfaces, chains and routes of several steps aren't counted, and can be far faster. Against 5 measured rates of silanes' and aluminium alkyls' eliminations at high pressure, the rates were off by a mean factor of 18.1 in ωB97M-V, 19.8 in PBE0-D3(BJ) and 86.0 in r²SCAN-D4. As free-energy barriers, in ωB97M-V, 8 differences between them of over 0.2 eV (0.68 on average) were 29% off, and 100% had the right sign. So ωB97M-V missed our pass mark (tenfold, with differences under 50% off and 85% right in sign). No transition metal's rate was checked, nor the slowing at low pressure. These rates aren't in the simulation.", "MoOF4": {"fastest_at_400_°C": "MoOF4 → MoOF3 + F", "log10 of a ceiling on the calculated channels' forward rate per second at 200, 300 and 400 °C": {"ωB97M-V": [-27.2, -19.4, -14.2], "PBE0-D3(BJ)": [-27.4, -19.6, -14.3], "r²SCAN-D4": [-32.3, -23.6, -17.5], "ωB97M(2)": [-28.7, -20.7, -15.2], "CCSD(T)": [-27.8, -19.9, -14.6]}}, "B2H6": {"fastest_at_400_°C": "BH3 → BH + H2", "doubts": ["These are the rates of the route through single BH3 alone, and neither the vapour's rate nor a ceiling on it: at 300 °C it's mostly oligomers, which may decompose far faster by themselves.", "The splitting of B2H6 isn't counted as decomposition. In ωB97M-V, under 0.1% of the formula units in 10 Pa are single BH3 at 100 °C, and 12.3% at 400 °C. The total lacks their reactions with each other, and the oligomers' own channels."], "log10 of the calculated channels' forward rate per second at 200, 300 and 400 °C": {"ωB97M-V": [-31.9, -23.5, -17.6], "PBE0-D3(BJ)": [-34.6, -25.7, -19.4], "r²SCAN-D4": [-33.9, -25.1, -19.0], "ωB97M(2)": [-32.9, -24.3, -18.2], "CCSD(T)": [-30.6, -22.4, -16.6]}}}}, "simulated_growth": {"about": "Simulated every 25 °C. Growth is the metal's atoms a nm² in the last cycle, and counts from 0.15. It's unlimited, as in chemical vapour deposition, if it's over 30 or if a dose of the precursor by itself still deposits over a quarter as much after 200 to 1,900 s of it, on the shared steps, which lack any traps or routes that this cycle's add. That deposit may then still be changing, by tenfold or more. What one reactant deposits otherwise is named at about that share, and etching is a net loss of the metal. Such rates assume an endless supply of gas. Self-limited growth needn't be saturated, since the cycle may clear the residues that stop a reactant by itself. A window is where growth is self-limited, the metal's share of the deposit is within 9 at.% of the film's, the precursor doesn't go on depositing with its residues, and no foreign solid is named. One is named only if it's favoured at the end of every dose (in unlimited growth, of the precursor's), among the elements and the incomplete set of compounds, nearly all binary, that were calculated. The face also has to hold over one atom a nm² of each of its foreign elements, even if only in whole ligands, so a solid may be favoured within a window too. Of several, the one that gains most for each of its atoms is named, though another may be more stable. All four functionals put every checked deposition from a halide, a carbonyl or RuO4 too far uphill, by about half of its enthalpy's mean size, so a lack of growth, or etching, may be false even where they agree.", "doubt": "MoF4 or MoOF3 leaves as fast as its vapour pressure in the model allows at 175 to 200 °C in r²SCAN+rVV10. That rate is an upper bound, and the pressure can be several powers of ten off, so any etching, onset or end of growth there is unsure. Near or below the simulated amounts of O*, DFT's layers rebuild the face or react, so their saturation is unsure, and a real face may go on reacting.", "rev-vdW-DF2": {"outcomes": {"50 to 125 °C": "no growth of Mo, with solid MoB2 favoured", "150 °C": "no growth of Mo, with solid B6O favoured", "175 to 250 °C": "no growth of Mo, with solid B2O3 favoured", "275 to 300 °C": "no growth of Mo, with solid B6O favoured", "325 to 400 °C": "self-limited growth, with solid B2O3 favoured", "425 to 650 °C": "self-limited growth"}, "°C": [100, 150, 200, 250, 300, 350, 400], "Mo in a cycle": [0, 0, 0, 0, 0, 3.6, 7.2], "Mo from the precursor alone": [0, 0, 0, 0, 0, 0, 0], "at_300_°C_where_the_cycles_give_no_growth": {"left_on_each_nm2": {"B*": 24, "O*": 15}}}, "r²SCAN+rVV10": {"outcomes": {"50 °C": "no growth of Mo, with solid MoB2 favoured", "75 to 150 °C": "no growth of Mo, with solid B6O favoured", "175 °C": "no growth of Mo, with solid MoB2 favoured", "200 °C": "no growth of Mo, with solid B2O3 favoured", "225 °C": "no growth of Mo, with solid B6O favoured", "250 to 275 °C": "no growth of Mo, with solid B2O3 favoured", "300 to 450 °C": "no growth of Mo, with solid B6O favoured", "475 to 650 °C": "no growth of Mo, with solid B favoured"}, "°C": [100, 150, 200, 250, 300, 350, 400], "Mo in a cycle": [0, 0, 0, 0, 0, 0, 0], "Mo from the precursor alone": [0, 0, 0, 0, 0, 0, 0], "at_400_°C_where_the_cycles_give_no_growth": {"left_on_each_nm2": {"B*": 25, "O*": 15}}}, "optB88-vdW": {"outcomes": {"50 to 100 °C": "no growth of Mo, with solid B6O favoured", "125 to 300 °C": "no growth of Mo, with solid B2O3 favoured", "325 to 400 °C": "self-limited growth, with solid B2O3 favoured", "425 to 650 °C": "self-limited growth"}, "°C": [100, 150, 200, 250, 300, 350, 400], "Mo in a cycle": [0, 0, 0, 0, 0.13, 3.9, 8.2], "Mo from the precursor alone": [0, 0, 0, 0, 0, 0, 0], "at_300_°C_where_the_cycles_give_no_growth": {"left_on_each_nm2": {"B*": 24, "O*": 11}, "most_limiting_step": "B* + F* → BF*, in the dose and purge of MoOF4. Its barrier on the bare face is 1.09 eV. Made ten times faster both ways, it raises the growth a few cycles later from 0.13 to 4.1, the most of 19 tried that pile up no residue. Over the last 20 of 200 more cycles the mean growth is 4.1 with that haste, and 0.13 without."}}, "RPBE": {"outcomes": {"50 to 100 °C": "no growth of Mo, with solid MoB2 favoured", "125 to 200 °C": "no growth of Mo, with solid MoB favoured", "225 °C": "no growth of Mo, with solid B favoured", "250 to 300 °C": "no growth of Mo, with solid B6O favoured", "325 to 475 °C": "self-limited growth", "500 to 650 °C": "etching"}, "°C": [100, 150, 200, 250, 300, 350, 400], "Mo in a cycle": [0, 0, 0, 0, 0, 1.0, 0.65], "Mo from the precursor alone": [0, 0, 0, 0, 0, 0, 0], "at_300_°C_where_the_cycles_give_no_growth": {"left_on_each_nm2": {"B*": 24, "O*": 14}}}, "rev-vdW-DF2, if every adsorbate crowds every other": {"50 to 400 °C": "no growth of Mo, with solid B2O3 favoured", "425 to 500 °C": "self-limited growth, with solid MoO2 favoured", "525 to 600 °C": "self-limited growth", "625 to 650 °C": "no growth of Mo, with solid MoB2 favoured"}, "rev-vdW-DF2, if a metal atom can join or leave the film with one halogen, as at a kink": {"50 to 125 °C": "no growth of Mo, with solid MoB2 favoured", "150 °C": "no growth of Mo, with solid B6O favoured", "175 to 250 °C": "no growth of Mo, with solid B2O3 favoured", "275 to 400 °C": "no growth of Mo, with solid B6O favoured", "425 to 475 °C": "no growth of Mo, with solid B favoured", "500 to 650 °C": "self-limited growth"}}, "one_simulated_cycle": {"about": "Cycle 9 of rev-vdW-DF2's simulation at 375 °C, on each nm². Only the largest amounts are given.", "doses": [{"dose": "MoOF4", "gases_given_off_less_taken_up": {"MoOF4(g)": -70, "MoO2F2(g)": 30, "BF3(g)": 24, "MoF5(g)": 23, "MoOF3(g)": 9.9, "MoF4(g)": 1.7}, "left_after_its_purge": {"O*": 12, "BO*": 0.52, "B*": 0.37}}, {"dose": "B2H6", "gases_given_off_less_taken_up": {"H2(g)": 35, "B2H6(g)": -11, "BH3(g)": -1.3}, "left_after_its_purge": {"B*": 24, "O*": 13}}]}, "simulated_window_up_to_400_°C": {"rev-vdW-DF2": "none", "r²SCAN+rVV10": "none", "optB88-vdW": "none", "RPBE": "325 to 400 °C", "agreement": "The functionals disagree on whether there is one.", "rev-vdW-DF2, if every adsorbate crowds every other": "none", "rev-vdW-DF2, if a metal atom can join or leave the film with one halogen, as at a kink": "none", "self-limited growth, without the window's other conditions": {"rev-vdW-DF2": "325 to 400 °C", "r²SCAN+rVV10": "none", "optB88-vdW": "325 to 400 °C", "RPBE": "325 to 400 °C"}}}